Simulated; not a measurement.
{"material": "amorphous Al₂O₃", "defect": "Ag in place of Al", "method": "These results are calculated by density functional theory, in the hybrid HSE06 unless a key names another functional. The film is modelled by 6 periodic cells, with no surface, which were chosen from 8 for a low energy and a wide gap. First the learned potential PET-MAD-S 1.6 quenched them from the melt at about 60 K/ps, with springs to keep hot anions from pairing. r²SCAN then aged each by keeping whichever of over 100 local disturbances lowered it, and r²SCAN+rVV10 relaxed it to zero stress. Plain r²SCAN then relaxed its atoms once more. Each site is a random Al atom of a cell. The film only relaxes about the defect, and isn't melted or annealed with it, so an impurity that was there during growth may be bonded otherwise. Our plane-wave PAW DFT code relaxed each charge at fixed volume and spin, first in r²SCAN (500 eV) from distorted starts and from the neighbouring charges' structures, and then in HSE06 (450 eV) from the best of those, at the k-point (¼, ¼, ¼), with Γ too for the band edges. Spin–orbit coupling and zero-point motion are left out. Charged cells have Kumagai and Oba's correction, and vertical levels that of Gake et al., both in our own code, with the film's dielectric constants from perturbation theory in r²SCAN, at Γ in one to three of its cells.", "known_error": "In our tests, mostly on vacancies, H and main-group guests in oxides and nitrides, a site's thermodynamic level in HSE06 moved by 0.05 eV in VASP at the same structures (root mean square), by 0.2 in a cell four times as large, and by 0.2 with 60% more starts, which moved a mean of six sites by 0.1. Most hardly moved, and a few by 1 eV or more. Those starts moved HSE06's vertical levels by 0.4 eV, and formation energies in both HSE06 and r²SCAN by 0.2, apart from two sites in Si₃N₄. Where we compared them, HSE06's gaps of such cells lay from about 1.5 eV under measured ones (SiO₂ and AlN) to about 1 over (Nb₂O₅), so whether a level near an edge is in a real film's gap isn't settled.", "check_against_measurements": "In HSE06, eleven vertical levels in amorphous oxides were 0.9 eV from measured absorption, photoemission and detrapping energies (root mean square), which misses our bar of 0.6, though an absorption also has the attraction that these leave out. The error in a change was 1.2 eV, against 2.1 for predicting none. HSE06's thermodynamic levels in two silicate glasses failed against redox potentials in melts: under 80% of pairs were in order, and changes were worse than predicting none. A melt compensates each charge and these cells don't, and the errors follow the defect's charge, by about 1 eV for each unit.", "definitions": "A level is the Fermi level at which two relaxed charges are equal in energy, whatever barrier lies between them. A vertical level keeps the atoms of its first charge, and has no attraction between electron and hole. Each method's edges are its own highest filled and lowest empty levels of the same cell with nothing added. They can be tail states, and they and the film's own traps can lie on the miscoordinated atoms that a fast quench leaves. U is the level at which a charge gains an electron less that at which it loses one. It is given only at sites where every carrier is on or beside the defect, and the spin on the Ag changes in both steps with no bond between anions made or broken, so its mean needn't be the difference of the mean levels. A carrier counts as spread if under about half of it lies in a sphere of 15 atoms' volume. So small a cell can't hold a shallow, hydrogen-like state. A state with no unpaired electron is spin-restricted. Each method has its own state of each charge, which is the lowest that it found, except that one with a spread carrier has to be 0.7 eV lower to count, and one with a carrier trapped elsewhere 0.5 eV. Charges that weren't tried can be lower, as the film itself can trap further carriers. A bond is any contact within 0.45 Å of the covalent radii's sum that no third atom bridges at over 80°. Formation energies have the Fermi level at the method's own valence edge, and exchange atoms with fcc Ag and fcc Al. They leave out what the glass itself gained, where undoing the defect shows a gain. If the Ag held all the change, its formal valence would be the charge plus 3. An atom's spin or share is that in its Voronoi cell.", "charges_tried": ["+1", "0", "−1", "−2"], "site": "5 of 6", "place_angstrom": [3.12, 3.59, 9.37], "bonds_of_the_Al_that_was_there_in_r2scan": "O at 1.73, O at 1.77, O at 1.79, O at 1.81 Å", "the_host_cells_atoms_by_number_of_bonds_in_r2scan": {"Al": {"4": 24, "5": 18, "6": 2}, "O": {"2": 4, "3": 58, "4": 4}}, "structure_before_relaxing_made_from_the_r2scan_host": {"lattice_angstrom": [[10.76, 0.053, -0.124], [0.053, 10.451, 0.085], [-0.123, 0.085, 10.452]], "positions_angstrom": {"Al1": [5.57, 2.21, 2.63], "Al2": [6.56, 7.58, 10.44], "Al3": [8.26, 2.24, 7.97], "Al4": [1.29, 0.27, 4.81], "Al5": [3.82, 8.8, 1.04], "Al6": [1.55, 2.89, 6.32], "Al7": [9.18, 9.46, 0.87], "Al8": [4.74, 8.93, 8.48], "Al9": [1.46, 7.59, 5.53], "Al10": [5.71, 5.03, 8.74], "Al11": [4.79, 2.95, 6.31], "Al12": [0.52, 2.79, 3.82], "Al13": [7.01, 4.79, 1.19], "Al14": [9.42, 7.19, 7.05], "Al15": [5.37, 8.27, 4.06], "Al16": [2.75, 3.85, 2.06], "Al17": [10.48, 10.25, 8.64], "Al18": [10.44, 5.08, 5.86], "Al19": [2.83, 6.94, 2.74], "Al20": [4.54, 10.47, 5.92], "Al21": [7.46, 10.22, 8.78], "Al22": [10.41, 4.63, 1.31], "Al23": [8.62, 9.51, 6.16], "Al24": [3.4, 6.16, 10.21], "Al25": [3.14, 4.82, 4.74], "Al26": [5.78, 2.25, 10.0], "Al27": [2.93, 1.21, 8.31], "Al28": [8.92, 5.18, 9.27], "Al29": [6.13, 7.31, 6.44], "Al30": [8.54, 0.95, 3.16], "Al31": [6.01, 5.14, 3.85], "Al32": [3.06, 6.56, 7.48], "Al33": [6.32, 10.14, 1.97], "Al34": [1.05, 0.19, 1.58], "Al35": [1.97, 8.87, 8.66], "Al36": [7.49, 4.44, 6.65], "Al37": [0.41, 7.01, 9.93], "Al38": [7.26, 1.35, 5.45], "Al39": [3.32, 0.72, 3.01], "Al40": [8.61, 3.69, 3.66], "Al41": [7.81, 7.52, 2.64], "Al42": [0.09, 2.44, 9.64], "Al43": [0.0, 8.19, 3.4], "O44": [5.49, 1.46, 5.67], "O45": [1.37, 1.04, 3.14], "O46": [6.76, 8.82, 3.2], "O47": [6.01, 1.39, 1.1], "O48": [0.59, 1.65, 5.54], "O49": [2.71, 6.13, 5.79], "O50": [1.42, 7.17, 3.69], "O51": [3.29, 5.27, 3.04], "O52": [8.05, 2.66, 6.27], "O53": [7.42, 4.56, 4.71], "O54": [8.45, 0.11, 4.7], "O55": [7.04, 1.45, 9.08], "O56": [8.14, 3.91, 8.41], "O57": [0.55, 8.76, 9.71], "O58": [2.18, 8.19, 7.05], "O59": [5.66, 6.67, 4.78], "O60": [8.12, 8.06, 0.96], "O61": [2.06, 6.72, 9.09], "O62": [5.58, 8.93, 0.88], "O63": [3.78, 5.03, 8.49], "O64": [10.69, 9.37, 1.88], "O65": [9.83, 6.63, 8.74], "O66": [9.94, 9.14, 7.24], "O67": [5.09, 0.41, 3.1], "O68": [5.96, 3.98, 10.24], "O69": [1.73, 2.61, 9.02], "O70": [7.2, 2.04, 3.66], "O71": [0.63, 9.15, 4.82], "O72": [3.06, 0.19, 4.79], "O73": [4.6, 7.49, 7.51], "O74": [3.69, 2.42, 2.53], "O75": [8.96, 9.92, 9.63], "O76": [0.31, 1.04, 0.32], "O77": [3.44, 9.02, 9.66], "O78": [9.87, 1.58, 8.32], "O79": [6.56, 5.89, 7.41], "O80": [1.49, 0.12, 8.21], "O81": [6.68, 6.2, 2.35], "O82": [2.82, 10.17, 1.64], "O83": [3.09, 4.43, 0.42], "O84": [3.17, 2.38, 6.88], "O85": [5.46, 9.03, 5.64], "O86": [3.96, 8.22, 3.06], "O87": [7.87, 7.94, 6.38], "O88": [8.11, 0.08, 1.75], "O89": [8.69, 4.37, 1.95], "O90": [10.12, 4.03, 10.1], "O91": [0.2, 6.18, 1.0], "O92": [7.58, 5.92, 10.23], "O93": [5.14, 6.53, 10.01], "O94": [4.21, 10.43, 7.67], "O95": [2.98, 7.2, 1.03], "O96": [8.94, 5.47, 6.64], "O97": [10.19, 4.22, 4.36], "O98": [4.72, 4.14, 5.0], "O99": [0.75, 4.2, 7.04], "O100": [7.59, 0.22, 7.0], "O101": [0.03, 6.78, 6.06], "O102": [9.26, 7.51, 3.5], "O103": [5.93, 3.94, 2.46], "O104": [5.82, 3.59, 7.51], "O105": [4.11, 2.1, 9.4], "O106": [0.99, 3.67, 2.22], "O107": [6.44, 8.82, 8.99], "O108": [2.01, 3.51, 4.68], "O109": [9.7, 2.19, 3.15], "Ag110": [3.12, 3.59, 9.37]}}, "gap_in_hse06_ev": 5.31, "gap_in_r2scan_ev": 4.22, "levels": [{"charges": "+1/0", "above_valence_edge_in_hse06_ev": 0.69, "below_conduction_edge_in_hse06_ev": 4.62, "above_valence_edge_in_r2scan_ev": -0.05, "notes_on_hse06": ["Here a carrier lies mainly on the film's atoms beyond the defect's first neighbours at charge +1, in a trap that the film has anyway or that the defect made."]}, {"charges": "0/−1", "above_valence_edge_in_hse06_ev": 1.27, "below_conduction_edge_in_hse06_ev": 4.04, "above_valence_edge_in_r2scan_ev": 0.64}, {"charges": "−1/−2", "above_valence_edge_in_hse06_ev": 2.37, "below_conduction_edge_in_hse06_ev": 2.94, "above_valence_edge_in_r2scan_ev": 1.73}], "vertical_levels": [{"from_charge": "0", "to_charge": "−1", "above_valence_edge_in_hse06_ev": 2.7, "below_conduction_edge_in_hse06_ev": 2.62}, {"from_charge": "−1", "to_charge": "0", "above_valence_edge_in_hse06_ev": 0.0, "below_conduction_edge_in_hse06_ev": 5.31, "notes_on_hse06": ["Here it lies within the valence band."]}, {"from_charge": "−1", "to_charge": "−2", "above_valence_edge_in_hse06_ev": 4.15, "below_conduction_edge_in_hse06_ev": 1.16}, {"from_charge": "−2", "to_charge": "−1", "above_valence_edge_in_hse06_ev": 0.97, "below_conduction_edge_in_hse06_ev": 4.34}], "u_by_charge_in_hse06_ev": {"−1": 1.1}, "states_in_hse06": [{"charge": "+1", "unpaired_electrons": 1, "carriers": "some trapped elsewhere in the film", "lowest_of_the_charges_tried_at_fermi_levels": "below 0.69 eV", "formation_energy_in_r2scan_ev": 8.91, "correction_included_in_hse06_ev": 0.35, "bonds_of_the_added_Ag": "O at 1.93, O at 2.01, O at 2.04, O at 2.08, O at 2.45 Å", "atoms_with_most_spin": [{"atom": "O105", "spin": 0.7, "from_the_added_atom_angstrom": 3.6, "bonds": "Al at 1.78, Al at 1.79 Å"}, {"atom": "O104", "spin": 0.26, "from_the_added_atom_angstrom": 4.0, "bonds": "Al at 1.75, Al at 1.92, Al at 2.08 Å"}], "other_minima": [{"uncorrected_energy_over_this_in_hse06_ev": 0.05, "unpaired_electrons": 1}, {"uncorrected_energy_over_this_in_hse06_ev": 0.22, "unpaired_electrons": 3}, {"uncorrected_energy_over_this_in_hse06_ev": 0.4, "unpaired_electrons": 3}], "unpaired_electrons_tried_in_either_method": [1, 3], "starts": {"HSE06": 6, "r²SCAN": 24}, "largest_force_ev_per_angstrom": 0.023, "relaxed_positions_of_atoms_that_moved_over_0.15_angstrom": {"Al11": [4.73, 2.92, 6.49], "Al16": [2.71, 3.84, 1.91], "Al29": [6.24, 7.21, 6.4], "Al32": [3.38, 6.65, 7.24], "Al36": [7.66, 4.49, 6.56], "Al42": [-0.09, 2.3, 9.74], "O49": [2.83, 6.18, 5.64], "O52": [7.85, 2.68, 6.3], "O61": [1.77, 6.4, 9.18], "O63": [3.84, 5.41, 8.38], "O69": [1.56, 2.48, 9.1], "O73": [4.83, 7.62, 7.4], "O76": [0.16, 0.9, 0.38], "O77": [3.44, 8.81, 9.6], "O79": [6.44, 5.61, 7.28], "O83": [2.92, 4.49, 0.27], "O85": [5.51, 9.14, 5.54], "O91": [0.05, 6.18, 1.06], "O98": [4.75, 4.13, 5.2], "O104": [5.41, 3.25, 8.07], "O105": [4.14, 1.84, 9.46], "Ag110": [1.7, 4.4, 9.01]}}, {"charge": "0", "unpaired_electrons": 0, "carriers": "on or beside the defect", "lowest_of_the_charges_tried_at_fermi_levels": "above 0.69 eV and below 1.27 eV", "formation_energy_in_r2scan_ev": 8.87, "bonds_of_the_added_Ag": "O at 1.91, O at 2.01, O at 2.05, O at 2.07, O at 2.46 Å", "other_minima": [{"uncorrected_energy_over_this_in_hse06_ev": 0.06, "unpaired_electrons": 2, "carriers": "some trapped elsewhere in the film"}, {"uncorrected_energy_over_this_in_hse06_ev": 0.11, "unpaired_electrons": 0}], "unpaired_electrons_tried_in_either_method": [0, 2], "starts": {"HSE06": 3, "r²SCAN": 28}, "largest_force_ev_per_angstrom": 0.026, "relaxed_positions_of_atoms_that_moved_over_0.15_angstrom": {"Al16": [2.71, 3.82, 1.88], "Al32": [3.35, 6.66, 7.26], "Al42": [-0.08, 2.32, 9.73], "O49": [2.8, 6.17, 5.65], "O61": [1.82, 6.42, 9.13], "O63": [3.88, 5.38, 8.35], "O69": [1.55, 2.51, 9.02], "O73": [4.77, 7.66, 7.38], "O76": [0.21, 0.91, 0.36], "O77": [3.45, 8.84, 9.57], "O83": [2.9, 4.48, 0.25], "O85": [5.54, 9.11, 5.52], "O105": [4.14, 1.67, 9.54], "Ag110": [1.7, 4.41, 8.97]}}, {"charge": "−1", "unpaired_electrons": 1, "carriers": "on or beside the defect", "lowest_of_the_charges_tried_at_fermi_levels": "above 1.27 eV and below 2.37 eV", "formation_energy_in_r2scan_ev": 9.51, "correction_included_in_hse06_ev": 0.04, "bonds_of_the_added_Ag": "O at 2.01, O at 2.17, O at 2.20, O at 2.23, O at 2.42 Å", "atoms_with_most_spin": [{"atom": "Ag110", "spin": 0.49}, {"atom": "O69", "spin": 0.21, "from_the_added_atom_angstrom": 2.0, "bonds": "Al at 1.74, Al at 1.87, Ag at 2.01 Å"}, {"atom": "O83", "spin": 0.11, "from_the_added_atom_angstrom": 2.2, "bonds": "Al at 1.72, Al at 1.76, Ag at 2.20 Å"}], "other_minima": [{"uncorrected_energy_over_this_in_hse06_ev": 0.08, "unpaired_electrons": 1}], "unpaired_electrons_tried_in_either_method": [1], "starts": {"HSE06": 2, "r²SCAN": 17}, "largest_force_ev_per_angstrom": 0.041, "relaxed_positions_of_atoms_that_moved_over_0.15_angstrom": {"Al27": [2.92, 1.31, 8.43], "Al32": [3.23, 6.66, 7.41], "Al42": [-0.04, 2.3, 9.75], "O63": [3.91, 5.34, 8.4], "O69": [1.57, 2.42, 9.11], "O73": [4.71, 7.64, 7.45], "O76": [0.12, 0.9, 0.43], "O83": [2.99, 4.53, 0.38], "O105": [4.18, 1.66, 9.52], "Ag110": [1.74, 4.42, 8.95]}}, {"charge": "−2", "unpaired_electrons": 0, "carriers": "on or beside the defect", "lowest_of_the_charges_tried_at_fermi_levels": "above 2.37 eV", "formation_energy_in_r2scan_ev": 11.24, "correction_included_in_hse06_ev": 0.67, "bonds_of_the_added_Ag": "O at 2.06, O at 2.14, O at 2.33 Å", "other_minima": [{"uncorrected_energy_over_this_in_hse06_ev": 0.08, "unpaired_electrons": 0}], "unpaired_electrons_tried_in_either_method": [0, 2], "starts": {"HSE06": 2, "r²SCAN": 17}, "largest_force_ev_per_angstrom": 0.037, "relaxed_positions_of_atoms_that_moved_over_0.15_angstrom": {"Al6": [1.44, 2.77, 6.82], "Al10": [5.53, 4.92, 8.77], "Al11": [4.73, 2.85, 6.51], "Al16": [2.7, 3.92, 2.44], "Al18": [10.53, 5.19, 5.67], "Al19": [2.99, 6.94, 2.78], "Al25": [3.21, 4.83, 4.91], "Al26": [5.61, 2.25, 9.82], "Al27": [2.89, 1.06, 8.27], "Al35": [1.93, 8.75, 8.75], "Al36": [7.63, 4.49, 6.52], "O48": [0.69, 1.78, 5.54], "O51": [3.67, 5.4, 3.29], "O52": [7.88, 2.67, 6.29], "O63": [3.76, 5.24, 8.57], "O69": [1.43, 2.44, 8.57], "O78": [9.74, 1.52, 8.28], "O79": [6.42, 5.62, 7.3], "O80": [1.43, -0.03, 8.21], "O83": [2.97, 4.77, 0.91], "O84": [3.12, 2.2, 6.81], "O91": [0.01, 6.12, 0.96], "O94": [4.15, 10.3, 7.56], "O96": [9.05, 5.49, 6.52], "O98": [4.75, 4.13, 5.31], "O99": [0.99, 4.38, 6.7], "O104": [5.5, 3.23, 8.01], "O105": [4.05, 1.45, 9.51], "O108": [2.12, 3.66, 4.24], "Ag110": [2.93, 3.15, 10.2]}}]}